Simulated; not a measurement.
{"formula": "C3H18ClLaNO13P3", "space_group": "Cc", "property": "refractive index and optical absorption", "method": {"name": "r²SCAN+rVV10 by independent particles, moved to HSE06's gap, without excitons, local fields, phonons or spin–orbit coupling", "program": "dft", "known_error": "In our tests on 54 crystals with direct gaps over 1.2 eV, it missed the refractive index measured below the gap by 3% on average, while Abbe numbers were about a quarter too high, and absorption near the edge was often only half the measured."}, "notes": ["Local fields would lower the index and the absorption most for light polarised perpendicular to its layers. In our tests on four layered semiconductors, that index less the one within the layers was 0.2 to 0.6 too high, so a large birefringence may be half the real one, and a small one many times too small or of the wrong sign. r²SCAN+rVV10 misplaces the f levels of La, so the transitions from or to them are unreliable.", "The onsets share the error of HSE06's gap. In our tests on 19 crystals other than halides to which it gave over 6 eV, HSE06 missed the measured gap, mostly an edge of absorption, by 0.65 eV on average, and was usually too narrow.", "Coordinates of k are in the reciprocal axes of the conventional cell.", "The remaining notes are on the crystal's structure and ground state.", "The gap in r²SCAN+rVV10 is typically 20 to 30% too narrow, by our tests."], "caution": "Some of these results are doubtful; see the notes after them.", "structure": {"cell": {"a": 11.253, "b": 17.229, "c": 8.625, "beta": 114.84}, "sites": [["N", "4a", 0.0019, 0.1557, 0.0007], ["H", "4a", 0.0462, 0.1993, 0.089], ["H", "4a", 0.0651, 0.0704, 0.1915], ["H", "4a", 0.0527, 0.0843, 0.8384], ["H", "4a", 0.0715, 0.4206, 0.7055], ["H", "4a", 0.0557, 0.4699, 0.3494], ["H", "4a", 0.0306, 0.428, 0.1779], ["H", "4a", 0.0908, 0.1035, 0.5049], ["H", "4a", 0.1794, 0.1001, 0.0446], ["H", "4a", 0.1771, 0.3207, 0.986], ["H", "4a", 0.2181, 0.091, 0.6692], ["H", "4a", 0.2553, 0.0384, 0.4689], ["H", "4a", 0.2888, 0.5046, 0.682], ["H", "4a", 0.3494, 0.1013, 0.3538], ["H", "4a", 0.3041, 0.355, 0.3216], ["H", "4a", 0.3728, 0.0117, 0.9701], ["H", "4a", 0.4048, 0.3028, 0.2465], ["H", "4a", 0.4278, 0.4558, 0.5038], ["H", "4a", 0.4428, 0.1202, 0.1718], ["La", "4a", 0.0194, 0.2966, 0.4153], ["C", "4a", 0.0999, 0.1278, 0.9373], ["C", "4a", 0.3817, 0.312, 0.3554], ["C", "4a", 0.4715, 0.4089, 0.5953], ["P", "4a", 0.1693, 0.2065, 0.8599], ["P", "4a", 0.3272, 0.2211, 0.4136], ["P", "4a", 0.3659, 0.3877, 0.7039], ["O", "4a", 0.0065, 0.4277, 0.274], ["O", "4a", 0.0698, 0.2401, 0.6963], ["O", "4a", 0.1579, 0.0651, 0.5659], ["O", "4a", 0.18, 0.2227, 0.3504], ["O", "4a", 0.205, 0.266, 0.0122], ["O", "4a", 0.234, 0.3606, 0.578], ["O", "4a", 0.2905, 0.1724, 0.8551], ["O", "4a", 0.3062, 0.0255, 0.4022], ["O", "4a", 0.3577, 0.4726, 0.7705], ["O", "4a", 0.3641, 0.1554, 0.3128], ["O", "4a", 0.4092, 0.2126, 0.6026], ["O", "4a", 0.439, 0.3392, 0.8601], ["O", "4a", 0.4891, 0.0941, 0.1128], ["Cl", "4a", 0.1447, 0.4347, 0.0123]], "relaxed_in": "r²SCAN+rVV10", "starting_structure": "a measured one from the Crystallography Open Database"}, "values": {"refractive_index_at_long_wavelengths": 1.6, "electronic_permittivity": 2.57, "refractive_index_at_589_nm": 1.62, "refractive_index_at_589_nm_by_polarisation": {"at 31° from a": 1.61, "along b": 1.61, "at 56° from c": 1.63}, "birefringence_at_long_wavelengths": 0.017, "birefringence_at_589_nm": 0.017, "abbe_number": 70, "onset_of_direct_absorption_at_1_per_μm_eV": 7.51, "onset_above_band_gap_eV": 0.14, "onset_of_direct_absorption_at_10_per_μm_eV": 7.81, "direct_absorption_at_589_nm_per_μm": 0, "efficiency_of_an_ideal_solar_cell_0.5_μm_thick_by_direct_absorption_percent": 0.0}, "ground_state": {"method": "r²SCAN+rVV10", "program": "dft", "energy_above_hull_meV_per_atom": 104, "magnetic_order": "none"}, "notes_on_the_results": {"notes": ["Every transition is moved up by 1.28 eV, which makes the least direct gap 7.44 eV, as in HSE06. The band gap in HSE06 is 7.36 eV, and without phonons nothing is absorbed between the two.", "The transition across r²SCAN+rVV10's least direct gap, at the zone-boundary point k = (0, 1, 0), is weak: its Kane energy 2|p|²/m is 0.01 eV, as a mean over polarisations. That is summed over the 2 transitions within about 0.03 eV of the lowest. The first transition at that point whose mean Kane energy is 1 eV or more lies 1.05 eV higher.", "The polarisations' onsets lie close together: their spread, from where one reaches 1 per μm to where all do, is 0.08 eV.", "Up to 14 eV, the mean ε₂, smoothed by 0.1 eV, has a peak of 3.0 at 12.7 eV.", "Spin–orbit coupling, which is left out, narrows the band gap by 0.08 eV, and may move the onsets by as much."]}, "run_times": {"this_property": ["HSE06 single point with band energies (80 atoms, 12 k-points, bands at 3 k-points): 45 s on 32 vCPUs (AMD EPYC).", "r²SCAN+rVV10 single point with independent-particle optics (80 atoms, 24 k-points, 12-point k-mesh for the optics, 369 bands, k·p interpolation between the k-points): 85 s on 16 vCPUs (AMD EPYC).", "r²SCAN+rVV10 single point with independent-particle optics (80 atoms, 24 k-points, 1 k-point for the optics, 161 empty bands): 76 s on 16 vCPUs (AMD EPYC).", "Together these used 67 vCPU-minutes."]}}